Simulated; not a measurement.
{"formula": "RbAlF4", "space_group": "P4/mmm", "property": "refractive index and optical absorption", "method": {"name": "r²SCAN by independent particles, moved to HSE06's gap, without excitons, local fields, phonons or spin–orbit coupling", "program": "dft", "known_error": "In our tests on 54 crystals with direct gaps over 1.2 eV, it missed the refractive index measured below the gap by 3% on average, while Abbe numbers were about a quarter too high, and absorption near the edge was often only half the measured."}, "notes": ["The onsets rest on HSE06's gap, which is too narrow in such halides, and leave out excitons, which lower a real edge and so take back part of that error. In our tests on five, that gap lay from 1.5 eV under the measured edge of absorption to 0.3 above it.", "The remaining notes are on the crystal's structure and ground state.", "A measured crystal that otherwise matches it is reported with a distortion to a lower symmetry, which the calculated one lacks.", "The gap of a halide in r²SCAN is typically 25 to 35% too narrow, by our tests."], "structure": {"cell": {"a": 3.658, "c": 6.267}, "sites": [["Rb", "1a", 0, 0, 0], ["Al", "1d", 0.5, 0.5, 0.5], ["F", "2e", 0, 0.5, 0.5], ["F", "2h", 0.5, 0.5, 0.2186]], "relaxed_in": "r²SCAN", "starting_structure": "a calculated one from the Materials Project"}, "values": {"refractive_index_at_long_wavelengths": 1.41, "electronic_permittivity": 1.98, "refractive_index_at_589_nm": 1.41, "birefringence_at_long_wavelengths": 0.008, "birefringence_at_589_nm": 0.008, "abbe_number": 130, "onset_of_direct_absorption_at_1_per_μm_eV": 9.85, "onset_above_band_gap_eV": 0.45, "onset_of_direct_absorption_at_10_per_μm_eV": 10.69, "direct_absorption_at_589_nm_per_μm": 0, "efficiency_of_an_ideal_solar_cell_0.5_μm_thick_by_direct_absorption_percent": 0.0}, "ground_state": {"method": "r²SCAN", "program": "dft", "energy_above_hull_meV_per_atom": 0, "magnetic_order": "none"}, "notes_on_the_results": {"notes": ["Every transition is moved up by 1.35 eV, which makes the least direct gap 9.83 eV, as in HSE06. The band gap in HSE06 is 9.41 eV, and without phonons nothing is absorbed between the two.", "The transition across r²SCAN's least direct gap, at Γ, is allowed: its Kane energy 2|p|²/m is 3.83 eV, as a mean over polarisations (5.8 across c and 0.00 along c). That is summed over the 2 transitions within about 0.03 eV of the lowest.", "Some polarisation reaches 1 per μm at 9.84 eV, and at 10.02 eV all of them do, a spread of 0.18 eV. By axis, it is first reached at 9.84 eV across c and 10.02 eV along c.", "Up to 17 eV, the mean ε₂, smoothed, has peaks of 1.3 at 13.6 eV and 1.2 at 16.2 eV."]}, "run_times": {"this_property": ["HSE06 single point with band energies (6 atoms, 75 k-points, bands at 5 k-points): 7 s on 16 vCPUs (AMD EPYC).", "r²SCAN single point with independent-particle optics, 2 runs (6 atoms, 192 k-points): 4 s (1 k-point for the optics, 16 empty bands) and 16 s (23 empty bands) on 4 vCPUs (AMD EPYC).", "Together these used 3.2 vCPU-minutes."]}}